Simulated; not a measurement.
{"formula": "KPbCr2F9", "space_group": "Pnma", "property": "refractive index and optical absorption", "method": {"name": "r²SCAN+U by independent particles, moved to HSE06's gap, without excitons, local fields, phonons or spin–orbit coupling", "program": "dft", "known_error": "We have no test on magnets, and in our tests on 54 other crystals with direct gaps over 1.2 eV, it missed the refractive index measured below the gap by 3% on average."}, "notes": ["In a magnet one shift for all transitions is crude, and those within an ion's own shell, which colour many such crystals, are missing. If p, d or f levels of Pb form a band edge, spin–orbit coupling mixes them, which can brighten a weak or forbidden transition, though not one that parity forbids, and can shrink the spread between polarisations.", "The onsets share the error of HSE06's gap. In our tests on 44 magnetic insulators of 3d metals, HSE06 missed the measured gap, mostly an edge of absorption, by 0.7 eV on average, and was usually too wide.", "Coordinates of k are in the reciprocal axes of the conventional cell.", "The remaining notes are on the crystal's structure and ground state.", "In our tests on five chlorides and bromides, the gap in r²SCAN with a U was up to 1.5 eV too narrow. We have tested no fluoride, whose gap may be several eV too narrow.", "r²SCAN+U can choose the wrong magnetic order, or give one to a crystal that really has none."], "values": {"refractive_index_at_long_wavelengths": 1.59, "electronic_permittivity": 2.52, "refractive_index_at_589_nm": 1.6, "refractive_index_at_589_nm_by_polarisation": {"along a": 1.61, "along b": 1.59, "along c": 1.61}, "birefringence_at_long_wavelengths": 0.016, "birefringence_at_589_nm": 0.017, "abbe_number": 55, "onset_of_direct_absorption_at_1_per_μm_eV": 5.61, "onset_above_band_gap_eV": 0.15, "onset_of_direct_absorption_at_10_per_μm_eV": 6.65, "direct_absorption_at_589_nm_per_μm": 0, "efficiency_of_an_ideal_solar_cell_0.5_μm_thick_by_direct_absorption_percent": 0.0}, "structure": {"cell": {"a": 9.811, "b": 5.403, "c": 13.956}, "sites": [["K", "4c", 0.2324, 0.25, 0.2026], ["Pb", "4c", 0.4449, 0.25, 0.8902], ["Cr", "4c", 0.0667, 0.25, 0.843], ["Cr", "4c", 0.268, 0.25, 0.4934], ["F", "4c", 0.1486, 0.25, 0.3881], ["F", "4c", 0.2437, 0.25, 0.7899], ["F", "4c", 0.3833, 0.25, 0.606], ["F", "8d", 0.0148, 0.0121, 0.751], ["F", "8d", 0.1207, 0.0018, 0.935], ["F", "8d", 0.1548, 0.0083, 0.5517]], "relaxed_in": "r²SCAN+U (U = 1 eV on Cr)", "starting_structure": "a measured one from the Crystallography Open Database"}, "ground_state": {"method": "r²SCAN+U", "program": "dft", "energy_above_hull_meV_per_atom": 0, "magnetic_order": "ferrimagnetic"}, "notes_on_the_results": {"notes": ["Every transition is moved up by 1.62 eV, which makes the least direct gap 5.48 eV, as in HSE06. That is also its band gap, to within 0.02 eV.", "The transition across r²SCAN+U's least direct gap, at a point near k = (0, 0.39, 0), is weak: its Kane energy 2|p|²/m is 0.03 eV, as a mean over polarisations (0.01 along a, 0.09 along b and 0.00 along c). That is summed over the 3 transitions within about 0.03 eV of the lowest. The first transition at that point whose mean Kane energy is 1 eV or more lies 2.39 eV higher.", "Some polarisation reaches 1 per μm at 5.53 eV, and at 5.70 eV all of them do, a spread of 0.17 eV. By axis, it is first reached at 5.70 eV along a, 5.53 eV along b and 5.69 eV along c.", "Up to 12 eV, the mean ε₂, smoothed by 0.1 eV, has peaks of 0.69 at 6.8 eV, 4.5 at 9.5 eV and 2.5 at 11.2 eV.", "The remaining notes are on the crystal's structure and ground state.", "Its opposed Cr moments are equal, as in an antiferromagnet, and it counts as ferrimagnetic only because no symmetry relates their sites."]}, "run_times": {"this_property": ["HSE06 single point with band energies (52 atoms, 8 k-points, bands at 6 k-points, spin-polarised): 85 s on 32 vCPUs (AMD EPYC).", "r²SCAN+U single point with independent-particle optics (52 atoms, 60 k-points, 30-point k-mesh for the optics, 425 bands, k·p interpolation between the k-points, spin-polarised): 4.0 min on 16 vCPUs (Intel Xeon).", "r²SCAN+U single point with independent-particle optics (52 atoms, 60 k-points, 1 k-point for the optics, 130 empty bands, spin-polarised): 2.6 min on 16 vCPUs (AMD EPYC).", "Together these used 2.5 vCPU-hours."]}}